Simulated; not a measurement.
{"formula": "CaAg2F4", "space_group": "Cmmm", "property": "Bader charges", "method": {"name": "r²SCAN, with Bader's analysis of the density", "program": "our DFT code", "known_error": "In our tests on over 100 crystals, our DFT code's and VASP's mean charges of an element differed by 0.01 e in the median, and by about 0.3 e at most, in perchlorates, where our DFT code's match a calculation with all the electrons."}, "notes": ["A Bader charge is not an oxidation state: in a salt it's usually smaller, and in an alloy it also counts how the atoms share the space.", "Our own script averages the atoms' charges, and gives any maximum of the density on a bond between two like atoms of a non-metal or metalloid to those atoms.", "The remaining notes are on the crystal's structure and ground state.", "r²SCAN puts Cu's and Ag's filled d levels too high, so such a compound's gap is typically 1 to 2 eV too narrow, and can close."], "structure": {"cell": {"a": 6.664, "b": 10.002, "c": 3.592}, "sites": [["Ag", "4e", 0.25, 0.25, 0], ["Ca", "2c", 0.5, 0, 0.5], ["F", "4g", 0.293, 0, 0], ["F", "4j", 0, 0.2762, 0.5]], "relaxed_in": "r²SCAN", "starting_structure": "a calculated one from the Alexandria database"}, "values": {"mean_charges_e": {"Ag": 0.76, "Ca": 1.66, "F": -0.8}, "mean_basin_volumes_Å3": {"Ag": 20.3, "Ca": 11.6, "F": 15.1}}, "ground_state": {"method": "r²SCAN", "program": "our DFT code", "energy_above_hull_meV_per_atom": 128, "magnetic_order": "none"}, "notes_on_the_results": {"notes": ["The basins leave out 6% of the cell, where the density is under 0.001 electrons per bohr³."]}, "run_times": {"this_property": ["Our DFT code, r²SCAN single point with Bader charges (7 atoms, 324 k-points): 7 s on 4 vCPUs (AMD EPYC)."]}}